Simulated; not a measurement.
{"material": "amorphous Si₅₃Al₄₇ oxynitride with 41% N", "family": "silicate glasses and oxynitrides", "design": {"base": "Si", "second": "Al", "second_percent": 47, "third": null, "third_percent": 0, "fourth": null, "fourth_percent": 0, "nitrogen": 41}, "nominal_atomic_percent": {"Al": 19.07, "N": 24.37, "O": 35.06, "Si": 21.5}, "method": "One cell of this glass, which learned potentials quenched from the melt and DFT then relaxed. One cell's values scatter about the glass's. Springs kept the hot anions from pairing. So fast a quench leaves more disorder than a real glass has, and the composition may really crystallise or unmix. VASP then calculated the cells in r²SCAN+rVV10 at one k-point, without spin. A cell counts as relaxed if no force is over 0.15 eV/Å. A learned potential proposes how the ions follow a strain or a field, and directions in which it slides are pinned. That can leave one cell's modulus a fifth too high. The moduli are Voigt's averages, an upper bound. Neighbours are counted within 1.32 times the cation's usual distance to its three nearest anions, and their means are over the cations. The mean bond length averages each kind of bond's median. The formation energy is from the elements' crystals and molecules, whose runs had their own cutoff and k-meshes, with no correction. The electrons' responses are plain r²SCAN's. The spectrum is of independent electrons on a finer mesh, with the empty bands raised by HSE06's shift. Tauc's line is fitted where α is 30,000 to 200,000 per cm, and no gap is given where it ends well below the cells' lowest transitions. The index is at 633 nm, from ε∞ in a finite field, with that spectrum's dispersion.", "check_against_measurements": {"summary": "Against measurements on dense films and bulk glasses of oxides and oxynitrides, this method's mean error, and its root-mean-square error in a change, were: density 1% low and 5% (45 cases); Young's modulus 18% low and 21% (29 cases); index 1% high and 3% (34 cases); dielectric constant κ 3% low and 37% (76 cases); Tauc gap 13% low and 23% (31 cases, and 1 with no value). Over amorphous materials of all sorts, they were 1% high and 2% for 50 bond lengths, and 1% high and 13% for 53 coordination numbers. No formation energy or thermal conductivity was compared.", "properties": {"density": {"bar": "met", "least_change_taken_as_resolved": "12%"}, "Young's modulus": {"bar": "missed, with an error in a change of 21% (23% among films), against a bar of 11% and 64% for predicting no change", "least_change_taken_as_resolved": "26%"}, "refractive index": {"bar": "missed, with an error in a change of 4.1% among films, against a bar of 3.5% and 19% for predicting no change", "least_change_taken_as_resolved": "7%"}, "dielectric constant κ": {"bar": "missed, with an error in a change of 37% (45% among films), against a bar of 15% and 90% for predicting no change", "least_change_taken_as_resolved": "57%"}, "Tauc gap": {"bar": "missed, with an error in a change of 23%, against a bar of 9% and 39% for predicting no change", "least_change_taken_as_resolved": "26%"}, "mean bond length": {"bar": "missed, with an error in a change of 2.7% among films, against a bar of 2% and 22% for predicting no change", "least_change_taken_as_resolved": "4%"}, "mean coordination number": {"bar": "missed, with an error in a change of 13% (15% among films), against a bar of 10% and 69% for predicting no change", "least_change_taken_as_resolved": "17%"}}}, "atoms_in_the_cell": {"Al": 19, "N": 25, "O": 35, "Si": 22}, "density_g_per_cm3": 2.912, "youngs_modulus_gpa": 180.809, "mean_coordination": 4.098, "mean_bond_length_angstrom": 1.762, "formation_energy_ev_per_atom": -2.19, "static_dielectric_constant": 7.318, "refractive_index": 1.79, "tauc_gap_ev": 5.2, "bulk_modulus_gpa": 123.462, "shear_modulus_gpa": 71.983, "electronic_dielectric_constant": 3.14, "hse06_gap_between_levels_at_gamma_ev": 4.771, "failures": [], "structure_from_the_learned_potential": {"cubic_cell_side_angstrom": 10.532, "positions_angstrom": {"Al": [[8.241, 4.037, 3.812], [1.563, 1.084, 2.803], [7.194, 1.693, 1.213], [9.907, 4.754, 8.484], [0.065, 8.007, 10.052], [4.707, 4.861, 3.968], [7.038, 4.005, 9.619], [0.018, 7.476, 7.199], [1.121, 9.862, 5.793], [5.013, 1.998, 5.36], [7.371, 0.562, 6.453], [3.375, 7.49, 5.558], [2.419, 1.96, 10.107], [7.872, 6.312, 6.257], [6.53, 9.366, 4.647], [2.299, 9.669, 0.786], [0.434, 1.794, 7.702], [0.299, 2.863, 1.885], [2.713, 2.632, 6.993]], "N": [[3.015, 9.321, 5.37], [10.091, 1.175, 2.365], [3.107, 5.883, 4.328], [0.361, 9.405, 0.892], [8.033, 0.001, 1.377], [10.29, 8.619, 5.819], [1.015, 0.086, 7.449], [3.742, 6.357, 8.952], [5.885, 10.122, 3.121], [1.388, 8.145, 8.724], [1.908, 6.721, 6.594], [7.633, 2.384, 10.168], [5.805, 10.098, 6.11], [10.215, 6.928, 0.991], [1.622, 7.982, 2.95], [9.436, 2.742, 4.451], [3.066, 10.473, 2.307], [8.313, 5.509, 2.607], [7.61, 4.743, 5.393], [9.671, 2.938, 8.278], [8.529, 5.375, 9.88], [7.71, 7.725, 4.808], [8.33, 10.504, 4.726], [3.892, 1.394, 6.608], [6.917, 6.596, 7.867]], "O": [[9.581, 8.683, 3.144], [2.867, 4.254, 6.489], [1.296, 10.438, 4.093], [1.887, 2.485, 8.542], [8.213, 0.711, 7.934], [2.389, 0.13, 9.846], [1.097, 2.339, 6.081], [4.779, 7.094, 6.451], [5.851, 6.097, 3.608], [0.662, 4.729, 5.039], [5.165, 3.813, 5.371], [9.424, 7.779, 8.725], [7.545, 7.957, 10.211], [4.265, 1.587, 3.884], [5.334, 6.952, 0.41], [3.695, 2.999, 0.007], [6.509, 3.88, 7.897], [5.403, 8.454, 8.783], [5.713, 9.569, 0.615], [0.964, 5.544, 8.829], [1.554, 1.932, 1.095], [5.357, 1.693, 1.486], [5.93, 4.207, 0.433], [9.492, 5.969, 7.078], [4.412, 3.887, 2.569], [3.136, 6.041, 1.478], [3.515, 9.524, 7.808], [7.17, 7.983, 2.232], [3.937, 8.087, 3.387], [7.63, 2.348, 2.89], [6.755, 2.138, 5.897], [1.359, 2.782, 3.443], [9.832, 0.849, 10.03], [3.047, 8.234, 0.301], [10.099, 4.18, 1.201]], "Si": [[2.047, 9.754, 8.439], [3.753, 6.805, 0.133], [8.733, 1.747, 9.099], [9.682, 0.172, 0.987], [2.146, 6.569, 8.322], [6.625, 3.77, 6.304], [2.924, 6.856, 2.884], [9.107, 8.86, 4.689], [4.774, 3.352, 1.116], [0.466, 3.133, 4.809], [7.275, 6.739, 3.275], [5.225, 7.042, 7.979], [2.066, 5.312, 5.612], [0.138, 8.115, 2.115], [4.139, 10.261, 6.492], [9.22, 5.535, 1.092], [8.837, 1.354, 3.626], [5.972, 8.277, 10.254], [8.06, 6.888, 9.1], [2.66, 9.292, 3.63], [6.805, 9.503, 1.852], [4.673, 0.659, 2.666]]}}, "structure_relaxed_by_dft": {"cubic_cell_side_angstrom": 10.518, "positions_angstrom": {"Al": [[8.211, 4.013, 3.799], [1.581, 1.095, 2.813], [7.179, 1.687, 1.211], [9.894, 4.745, 8.469], [0.07, 7.996, 10.031], [4.701, 4.842, 3.961], [7.019, 4.002, 9.606], [0.024, 7.457, 7.192], [1.114, 9.856, 5.797], [5.003, 2.003, 5.363], [7.356, 0.554, 6.442], [3.415, 7.491, 5.475], [2.414, 1.961, 10.096], [7.869, 6.302, 6.238], [6.516, 9.338, 4.64], [2.295, 9.658, 0.782], [0.432, 1.799, 7.693], [0.303, 2.857, 1.883], [2.717, 2.641, 7.001]], "N": [[2.998, 9.337, 5.383], [10.092, 1.175, 2.372], [3.087, 5.828, 4.305], [0.365, 9.393, 0.89], [8.031, 0.006, 1.386], [10.282, 8.599, 5.809], [1.003, 0.092, 7.448], [3.742, 6.354, 8.934], [5.871, 10.089, 3.113], [1.387, 8.132, 8.708], [1.915, 6.737, 6.564], [7.6, 2.374, 10.148], [5.797, 10.073, 6.107], [10.195, 6.921, 0.981], [1.621, 7.964, 2.941], [9.423, 2.734, 4.451], [3.062, 10.443, 2.316], [8.309, 5.492, 2.603], [7.596, 4.739, 5.373], [9.647, 2.936, 8.261], [8.512, 5.362, 9.865], [7.698, 7.706, 4.795], [8.31, 10.484, 4.717], [3.913, 1.407, 6.64], [6.914, 6.593, 7.843]], "O": [[9.572, 8.674, 3.143], [2.856, 4.264, 6.504], [1.274, 10.426, 4.087], [1.875, 2.487, 8.54], [8.207, 0.696, 7.922], [2.381, 0.14, 9.84], [1.107, 2.343, 6.075], [4.776, 7.074, 6.42], [5.824, 6.091, 3.582], [0.647, 4.739, 5.045], [5.151, 3.816, 5.373], [9.419, 7.77, 8.707], [7.543, 7.965, 10.175], [4.249, 1.565, 3.898], [5.339, 6.957, 0.404], [3.7, 2.991, 10.513], [6.492, 3.881, 7.89], [5.399, 8.441, 8.752], [5.718, 9.574, 0.599], [0.96, 5.541, 8.792], [1.575, 1.925, 1.112], [5.345, 1.688, 1.49], [5.919, 4.226, 0.438], [9.477, 5.957, 7.075], [4.399, 3.863, 2.571], [3.143, 6.032, 1.471], [3.508, 9.521, 7.818], [7.171, 7.965, 2.22], [3.906, 8.041, 3.497], [7.621, 2.343, 2.879], [6.748, 2.136, 5.888], [1.361, 2.796, 3.446], [9.824, 0.867, 10.024], [3.053, 8.228, 0.31], [10.106, 4.174, 1.175]], "Si": [[2.035, 9.747, 8.434], [3.759, 6.8, 0.124], [8.71, 1.748, 9.083], [9.677, 0.18, 0.99], [2.153, 6.563, 8.289], [6.617, 3.771, 6.295], [2.907, 6.821, 2.888], [9.096, 8.844, 4.688], [4.771, 3.348, 1.113], [0.463, 3.142, 4.811], [7.261, 6.718, 3.263], [5.223, 7.024, 7.952], [2.062, 5.316, 5.612], [0.132, 8.103, 2.107], [4.135, 10.259, 6.504], [9.207, 5.522, 1.084], [8.831, 1.344, 3.622], [5.969, 8.283, 10.223], [8.054, 6.877, 9.079], [2.634, 9.289, 3.649], [6.804, 9.489, 1.845], [4.665, 0.648, 2.671]]}}, "run_times": ["melt and quench on the learned potential PET-MAD-S 1.6 (with VASP's single points, to correct its pressure), 6 runs (99 to 101 atoms): 5,156 to 7,189 s each on 4 vCPUs (AMD EPYC).", "r²SCAN+rVV10 relaxation in VASP, 6 runs (99 to 101 atoms): 212 to 396 s each on 16 vCPUs (AMD EPYC, Intel Xeon).", "r²SCAN response to a field in VASP, 4 runs (101 atoms): 569 to 1,270 s each on 16 vCPUs (AMD EPYC, Intel Xeon).", "r²SCAN+rVV10 force constants in VASP, 4 runs (101 atoms): 338 to 622 s each on 16 vCPUs (AMD EPYC).", "r²SCAN+rVV10 elastic constants in VASP, 6 runs (99 to 101 atoms): 582 to 761 s each on 16 vCPUs (AMD EPYC, Intel Xeon).", "HSE06 levels in VASP, 4 runs (101 atoms): 85 to 147 s each on 16 vCPUs (AMD EPYC, Intel Xeon).", "r²SCAN optical spectrum in VASP, 4 runs (101 atoms): 279 to 694 s each on 16 vCPUs (AMD EPYC, Intel Xeon)."]}